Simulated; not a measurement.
{"formula": "LiMnAlF6", "space_group": "P-31c", "property": "refractive index and optical absorption", "method": {"name": "r²SCAN+U by independent particles, moved to HSE06's gap, without excitons, local fields, phonons or spin–orbit coupling", "program": "dft", "known_error": "We have no test on magnets, and in our tests on 54 other crystals with direct gaps over 1.2 eV, it missed the refractive index measured below the gap by 3% on average."}, "notes": ["In a magnet one shift for all transitions is crude, and those within an ion's own shell, which colour many such crystals, are missing.", "The onsets share the error of HSE06's gap. We have no test on such salts of divalent manganese, and in our tests on ten ionic halides without moments, to which it gave 4 to 6 eV, HSE06 was 1.1 to 2.6 eV narrower than the measured band gap.", "The remaining notes are on the crystal's structure and ground state.", "In our tests on five chlorides and bromides, the gap in r²SCAN with a U was up to 1.5 eV too narrow. We have tested no fluoride, whose gap may be several eV too narrow.", "r²SCAN+U can choose the wrong magnetic order, or give one to a crystal that really has none."], "caution": "Some of these results are doubtful; see the notes after them.", "values": {"refractive_index_at_long_wavelengths": 1.43, "electronic_permittivity": 2.04, "refractive_index_at_589_nm": 1.43, "birefringence_at_long_wavelengths": 0.004, "birefringence_at_589_nm": 0.004, "abbe_number": 110, "onset_of_direct_absorption_at_1_per_μm_eV": 7.38, "onset_above_band_gap_eV": 0.59, "onset_of_direct_absorption_at_10_per_μm_eV": 9.86, "direct_absorption_at_589_nm_per_μm": 0, "efficiency_of_an_ideal_solar_cell_0.5_μm_thick_by_direct_absorption_percent": 0.0}, "structure": {"cell": {"a": 4.921, "c": 9.101}, "sites": [["Li", "2c", "1/3", "2/3", 0.25], ["Mn", "2b", 0, 0, 0], ["Al", "2d", "2/3", "1/3", 0.25], ["F", "12i", 0.0274, 0.366, 0.6379]], "relaxed_in": "r²SCAN+U (U = 1.7 eV on Mn)", "starting_structure": "a calculated one from the Alexandria database"}, "ground_state": {"method": "r²SCAN+U", "program": "dft", "energy_above_hull_meV_per_atom": 0, "magnetic_order": "antiferromagnetic", "kind_of_order_is_decided_in_this_method": false}, "notes_on_the_results": {"notes": ["Every transition is moved up by 1.18 eV, which makes the least direct gap 6.79 eV, as in HSE06. That is also its band gap.", "The transition across r²SCAN+U's least direct gap, at Γ, is forbidden or nearly so: its Kane energy 2|p|²/m is under 0.01 eV. The first transition at that point whose mean Kane energy is 1 eV or more lies 2.54 eV higher.", "Direct absorption that is under 1 per μm, but can still matter in a thick piece, begins at the least direct gap of 6.79 eV.", "Some polarisation reaches 1 per μm at 7.33 eV, but from 7.45 to 8.00 eV none does, and only at 8.00 eV do they all. By axis, it is first reached at 8.00 eV across c and 7.33 eV along c. In between, the strongest absorption falls back to 0.43 per μm, at 7.50 eV.", "Up to 14 eV, the mean ε₂, smoothed by 0.1 eV, has peaks of 0.18 at 8.2 eV, 0.84 at 10.1 eV, 1.3 at 11.7 eV and 1.3 at 12.3 eV.", "A weaker band lies below the main absorption, and the onset at 1 per μm may be either's.", "The remaining notes are on the crystal's structure and ground state.", "The magnetic order is undecided, since the lowest states are too close to rank with confidence.", "The gap depends on the order: in r²SCAN+U and on the same k-points, another state, with a net moment of 5.0 μB per formula unit, has a gap that is 0.49 eV narrower."]}, "run_times": {"this_property": ["HSE06 single point with band energies (18 atoms, 32 k-points, bands at 1 k-point, spin-polarised): 19 s on 16 vCPUs (AMD EPYC).", "r²SCAN+U single point with independent-particle optics (18 atoms, 256 k-points, 122 bands, k·p interpolation between the k-points, spin-polarised): 72 s on 16 vCPUs (Intel Xeon).", "r²SCAN+U single point with independent-particle optics (18 atoms, 256 k-points, 1 k-point for the optics, 43 empty bands, spin-polarised): 14 s on 16 vCPUs (AMD EPYC).", "Together these used 28 vCPU-minutes."]}}